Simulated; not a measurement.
{"formula": "AlSe", "space_group": "P6_3/mmc", "property": "refractive index and optical absorption", "method": {"name": "r²SCAN+rVV10 by independent particles, moved to HSE06's gap, without excitons, local fields, phonons or spin–orbit coupling", "program": "dft", "known_error": "In our tests on 54 crystals with direct gaps over 1.2 eV, it missed the refractive index measured below the gap by 3% on average, while Abbe numbers were about a quarter too high, and absorption near the edge was often only half the measured."}, "notes": ["Local fields would lower the index and the absorption most for light polarised perpendicular to its layers. In our tests on four layered semiconductors, that index less the one within the layers was 0.2 to 0.6 too high, so a large birefringence may be half the real one, and a small one many times too small or of the wrong sign.", "The onsets share the error of HSE06's gap. In our tests on 150 semiconductors to which it gave 1 to 4 eV, HSE06 missed the measured gap by 0.3 eV on average, and was up to about 1 eV too narrow in ionic ones.", "The remaining notes are on the crystal's structure and ground state.", "The gap in r²SCAN+rVV10 is typically 20 to 30% too narrow, by our tests."], "caution": "Some of these results are doubtful; see the notes after them.", "structure": {"cell": {"a": 3.746, "c": 16.481}, "sites": [["Al", "4f", "1/3", "2/3", 0.1718], ["Se", "4f", "1/3", "2/3", 0.6023]], "relaxed_in": "r²SCAN+rVV10", "starting_structure": "a calculated one from the Alexandria database"}, "values": {"refractive_index_at_long_wavelengths": 2.5, "electronic_permittivity": 6.23, "refractive_index_at_589_nm": 2.68, "refractive_index_at_589_nm_by_polarisation": {"across c": 2.73, "along c": 2.57}, "birefringence_at_long_wavelengths": 0.13, "birefringence_at_589_nm": 0.166, "abbe_number": null, "onset_of_direct_absorption_at_1_per_μm_eV": 2.99, "onset_above_band_gap_eV": 1.18, "onset_of_direct_absorption_at_10_per_μm_eV": 3.35, "direct_absorption_at_589_nm_per_μm": 0, "efficiency_of_an_ideal_solar_cell_0.5_μm_thick_by_direct_absorption_percent": 2.6}, "ground_state": {"method": "r²SCAN+rVV10", "program": "dft", "energy_above_hull_meV_per_atom": 11, "magnetic_order": "none"}, "notes_on_the_results": {"notes": ["Every transition is moved up by 0.30 eV, which makes the least direct gap 2.96 eV, as in HSE06. The band gap in HSE06 is 1.81 eV, and without phonons nothing is absorbed between the two.", "The transition across r²SCAN+rVV10's least direct gap, at Γ, is allowed: its Kane energy 2|p|²/m is 3.18 eV, as a mean over polarisations (0.00 across c and 9.5 along c).", "The polarisations' onsets lie close together: their spread, from where one reaches 1 per μm to where all do, is 0.01 eV.", "Up to 10 eV, the mean ε₂, smoothed, has peaks of 6.4 at 3.7 eV and 17 at 6.1 eV.", "The mean index rises by 0.1689 from 656 to 486 nm, for an Abbe number of 9.9, which doesn't count, since with phonons the crystal would absorb some of that light across its indirect gap.", "Sunlight (AM1.5G) offers 19.5 mA/cm² above the band gap of 1.81 eV, of which a film 500 nm thick on a mirror, with no reflection at its front, absorbs 1.9 by direct transitions. With only the radiative loss of a perfect absorber with that gap, a film's efficiency would be 2.6%. With so indirect a gap a real film also absorbs with a phonon's help, as silicon does, and could be far more efficient."]}, "run_times": {"this_property": ["HSE06 single point with band energies (8 atoms, 98 k-points, bands at 5 k-points): 20 s on 16 vCPUs (AMD EPYC).", "r²SCAN+rVV10 single point with independent-particle optics, 2 runs (8 atoms, 128 k-points): 11 s (1 k-point for the optics, 17 empty bands) and 1.9 min (37 empty bands) on 4 vCPUs (AMD EPYC).", "Together these used 14 vCPU-minutes."]}}